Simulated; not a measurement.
{"formula": "Ba3Bi2ZnO9", "space_group": "P-3m1", "property": "optical response and colour of a metal", "method": {"name": "r²SCAN", "program": "dft", "known_error": "In our tests on 21 metals, its reflectance near 633 nm missed the measured one by 4 percentage points in the median, but by 19 to 28 in copper, TiN and AuAl₂, and in an earlier test by 38 in VN."}, "notes": ["The spectrum is that of independent particles, without local fields or spin–orbit coupling. The free electrons' damping isn't calculated, but taken as 0.1 eV. The transitions between bands are smeared by 0.1 eV, and their lifetimes, which would smooth peaks and dips, are left out.", "A reflectance is a flat surface's at normal incidence, and the colour is that of its mirror reflection in daylight. They and ε are means over polarisations. The film is free-standing and has that mean ε, and the sunlight is AM1.5G. The sphere is far smaller than the wavelength, and a value for a range is a mean over photon energy."], "caution": "Some of these results are doubtful; see the notes after them.", "values": {"unscreened_plasma_energy_of_free_electrons_eV": null, "polarisation_of_plasmon_and_onset": "none, as they are those of the mean ε", "lowest_plasmon_eV": null, "interband_onset_eV": null, "reflectance_percent": {"450 nm": 16, "550 nm": 16, "633 nm": 16, "650 nm": 16}, "permittivity_at_633_nm": {"ε1": 4.7, "ε2": 2.0}, "interband_ε2": {"0.5 eV": 1.9, "0.75 eV": 2.4, "1 eV": 2.5, "1.25 eV": 2.4, "1.5 eV": 2.2, "2 eV": 2.0, "3 eV": 1.5, "5 eV": 2.0}, "colour_CIELAB": {"L*": 47, "a*": 0, "b*": 0, "C*": 0}, "sunlight_absorbed_by_an_opaque_piece_percent": 83, "daylight_through_a_10_nm_film_percent": 79, "width_of_hyperbolic_range_eV": 0.0, "absorption_of_a_small_sphere_in_water_um2_per_um3": {"400 to 700 nm": 6.7, "700 to 1350 nm": 4.4}, "mean_interband_ε2_from_800_to_2500_nm": 2.3}, "structure": {"cell": {"a": 5.933, "c": 7.294}, "sites": [["Ba", "1a", 0, 0, 0], ["Ba", "2d", "1/3", "2/3", 0.3424], ["Bi", "2d", "1/3", "2/3", 0.8221], ["Zn", "1b", 0, 0, 0.5], ["O", "3e", 0.5, 0, 0], ["O", "6i", 0.1652, 0.8348, 0.6676]], "relaxed_in": "r²SCAN", "starting_structure": "a calculated one, made by putting other elements into a structure from the Materials Project or the Crystallography Open Database and relaxing it with the learned potential PET-OMat"}, "ground_state": {"method": "r²SCAN", "program": "dft", "energy_above_hull_meV_per_atom": 0, "magnetic_order": "none"}, "notes_on_the_results": {"notes": ["In this method it is a semimetal, whose few free carriers depend on how the Fermi level is smeared. Their plasma energy comes out about 1.0 eV (1.1 across c and 1.0 along c), which is too rough to count as a value, and the plasmon gets none either.", "Up to 8 eV, the mean ε₂ of the transitions between bands has local peaks of 2.6 at 1.0 eV and 3.3 at 3.9 eV. It is already over 1 at 0.3 eV, the lowest energy that is looked at, so no onset is given.", "Between 0.5 and 5 eV, a small sphere of it in water absorbs with its most prominent peak at 4.80 eV, where its cross-section for each volume is 25 μm² per μm³ and ε is 3.6 + 3.0i. The sphere's plasmon needs ε₁ near −3.5 and a small ε₂.", "The remaining notes are on the crystal's structure and ground state.", "The ground state's bands, in r²SCAN, touch or overlap only slightly, and that functional can close a real gap.", "Spin–orbit coupling takes the ground state's density of states at the Fermi level from 0.09 to 0.07 per eV per atom."]}, "run_times": {"this_property": ["r²SCAN single point with independent-particle optics (15 atoms, 288 k-points, 83 empty bands): 43 min on 4 vCPUs (AMD EPYC)."]}}